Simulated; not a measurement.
{"formula": "Mg30ZnCoO32", "space_group": "P4/mmm", "property": "magnetic ground state among collinear orders", "method": {"name": "r²SCAN+U (U = 2.3 eV on Co)", "program": "dft", "known_error": "On oxides and halides with a U in our tests, it told rightly whether a magnet has a net moment or is an antiferromagnet in 158 of 184, missed measured ordered moments by 0.3 μB on average, and gave an order to 10 of 11 that really have none. Its competing phases and elements may have used any of our builds. Put on one zero, their energies agreed within 0.13 meV per atom in nine of ten, but about one magnetic run in fifty ended in another state."}, "notes": ["The moments are spins alone, and a site's is that within a sphere whose radius is about 0.4 of its atom's shortest bond.", "A label such as O2 counts that element's sites, in the structure's order.", "In our tests on oxides, the gap in r²SCAN with a U missed measured ones by 0.5 eV on average, and was about as often too wide as too narrow."], "caution": "Some of these results are doubtful; see the notes after them.", "structure": {"cell": {"a": 8.417, "c": 8.417}, "sites": [["Mg", "1a", 0, 0, 0], ["Mg", "1c", 0.5, 0.5, 0], ["Mg", "2e", 0, 0.5, 0.5], ["Mg", "2f", 0, 0.5, 0], ["Mg", "4j", 0.25, 0.25, 0], ["Mg", "4k", 0.25, 0.25, 0.5], ["Mg", "8s", 0.25, 0, 0.2501], ["Mg", "8t", 0.25, 0.5, 0.2501], ["Zn", "1b", 0, 0, 0.5], ["Co", "1d", 0.5, 0.5, 0.5], ["O", "2g", 0, 0, 0.2471], ["O", "2h", 0.5, 0.5, 0.247], ["O", "4i", 0, 0.5, 0.2497], ["O", "4l", 0.2501, 0, 0], ["O", "4m", 0.2526, 0, 0.5], ["O", "4n", 0.2499, 0.5, 0], ["O", "4o", 0.2473, 0.5, 0.5], ["O", "8r", 0.25, 0.25, 0.2504]], "relaxed_in": "r²SCAN+U (U = 2.3 eV on Co)", "starting_structure": "a calculated one from the Materials Project"}, "values": {"magnetic_order": "ferromagnetic", "kind_of_order_is_decided_in_this_method": false, "net_moment_μB_per_formula_unit": 3.0, "magnetisation_T": 0.059, "site_moments_μB": {"Co": 2.61, "O2": 0.04, "O7": 0.04}}, "ground_state": {"method": "r²SCAN+U", "program": "dft", "energy_above_hull_meV_per_atom": 3}, "notes_on_the_results": {"notes": ["The magnetic order is undecided, since the lowest states are too close to rank with confidence. One of them has opposed spins and no net moment, and the values are for another. The spins lie 8.4 Å or more apart and hardly couple, so they would be paramagnetic at all but the lowest temperatures.", "This is the lowest state found from seven collinear starts. With the full k-points, and relaxed only where that promised a gain, the best other state, in which the share of Co–Co pairs that are opposed is 1/3 at 8.42 Å, lies within 0.1 meV per Co of it.", "The electrons with a U may settle in several states, and this is the lowest that a search found in this cell. The orbitals with a U have less symmetry than the starting structure, and the atoms were free to follow."]}}